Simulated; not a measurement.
{"formula": "Sc2MnPdC", "space_group": "P4/mmm", "property": "magnetic ordering temperature, exchange couplings and magnons", "method": {"name": "r²SCAN linear response, with a classical Monte Carlo", "program": "The DFT code and UppASD 6.0.2"}, "notes": ["The spins are turned slightly, with all the electrons free to relax, and the energy is mapped on E = −Σ J e·e over pairs of unit vectors, so a positive J favours parallel spins.", "The model leaves out anisotropy, which can hold a collinear order against a small gain.", "The Curie–Weiss temperature is much rougher than an ordering temperature, and can have the wrong sign where couplings compete.", "A coupling's neighbours are the number of such pairs that an atom of its first site has, on average.", "The remaining notes are on the crystal's structure and ground state.", "r²SCAN can give a metal moments that are too large, or that the real one lacks, and can choose the wrong order."], "caution": "Some of these results are doubtful; see the notes after them.", "structure": {"cell": {"a": 4.508, "c": 3.848}, "sites": [["Sc", "2e", 0, 0.5, 0.5], ["Mn", "1a", 0, 0, 0], ["Pd", "1c", 0.5, 0.5, 0], ["C", "1b", 0, 0, 0.5]], "relaxed_in": "r²SCAN", "starting_structure": "a calculated one from the Alexandria database"}, "values": {"neel_temperature_K": null, "mean_field_temperature_K": null, "curie_weiss_temperature_K": -569, "model_keeps_the_order": false, "magnon_bandwidth_meV": null, "mean_spins_with_what_they_induce_μB": {"Mn": 2.79}, "chief_couplings": [{"pair": "Mn–Mn", "distance_Å": 3.85, "neighbours": 2, "spins": "opposed", "J_meV": -122.9}, {"pair": "Mn–Mn", "distance_Å": 4.51, "neighbours": 4, "spins": "half opposed", "J_meV": 25.3}, {"pair": "Mn–Mn", "distance_Å": 5.93, "neighbours": 4, "spins": "opposed", "J_meV": 2.7}, {"pair": "Mn–Mn", "distance_Å": 5.93, "neighbours": 4, "spins": "parallel", "J_meV": 1.3}, {"pair": "Mn–Mn", "distance_Å": 6.37, "neighbours": 4, "spins": "opposed", "J_meV": -12.0}, {"pair": "Mn–Mn", "distance_Å": 7.45, "neighbours": 8, "spins": "parallel", "J_meV": 3.8}, {"pair": "Mn–Mn", "distance_Å": 12.75, "neighbours": 4, "spins": "parallel", "J_meV": -7.8}]}, "ground_state": {"method": "r²SCAN", "program": "dft", "energy_above_hull_meV_per_atom": 0, "magnetic_order": "antiferromagnetic"}, "notes_on_the_results": {"notes": ["In this calculation it is a metal.", "All of one atom's couplings add up to: Mn +309 meV. In such a sum each counts as positive where it favours this order. The model fades them out between 12 and 24 Å, and each sum is of the faded ones, though the chief couplings are given whole. In the model, parallel spins lie 228 meV per spin above this order, with the structure held.", "Cooled in UppASD, the model ends in a spiral or canted state, 6.9 meV per spin below this order. That gain is 4.3% of the cooled state's energy. In that state the Mn–Mn pairs at 4.51 Å that are opposed in this order have a mean cosine of −0.42, and the Mn–Mn pairs at 12.75 Å that are parallel in this order have a mean cosine of −0.65.", "In a classical Monte Carlo (UppASD) the cooled state orders at 604 K, against 1250 K in mean field. Since that state isn't the collinear order that was calculated, neither of its temperatures is given as a value. Couplings from small turns may not hold so far from the calculated order, so they suggest only that turning some spins would lower it.", "The response is on a k-mesh of 686 points, with a smearing of 0.1 eV.", "A metal's distant couplings converge slowly. In our test on 142 metals of up to 16 atoms, by the force theorem, a k-mesh 1.5 times as fine, with the couplings faded out by 36 Å, changed the mean-field temperature by a median 1%. It changed those stiffnesses and magnon speeds that we would give as values by a median 3%, and one in ten by over 14%, and it reversed the order's stability against small turns in 9 of the metals."]}, "run_times": {"this_property": ["r²SCAN single point (10 atoms, 90 k-points, spin-polarised, light settings): 9 s on 4 vCPUs (AMD EPYC).", "r²SCAN single point with exchange couplings (10 atoms, 686 k-points, spin-polarised): 5.7 min on 8 vCPUs (Intel Xeon).", "UppASD, classical Heisenberg Monte Carlo temperature scan with the model's ground state (2 spins and 756 couplings per cell, supercells of some thousands of spins): 14 min on 2 vCPUs (AMD EPYC).", "Together these used 73 vCPU-minutes."]}}